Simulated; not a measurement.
{"formula": "Sc4N", "space_group": "C2/c", "property": "magnetic ground state among collinear orders", "method": {"name": "r²SCAN", "program": "dft", "known_error": "On metals with no moment on V to Ni or in an f shell in our tests, it told rightly whether a magnet has a net moment or is an antiferromagnet in 4 of 7, gave moments to 7 of 18 that have no magnetic order, and made weak magnets' moments several times too large. Its competing phases and elements may have used one too. Put on one zero, their energies agreed within 0.13 meV per atom in nine of ten, but about one magnetic run in fifty ended in another state."}, "notes": ["The moments are spins alone, and a site's is that within a sphere whose radius is about 0.4 of its atom's shortest bond.", "A label such as Sc1 counts that element's sites, in the structure's order."], "caution": "Some of these results are doubtful; see the notes after them.", "values": {"magnetic_order": "antiferromagnetic", "kind_of_order_is_decided_in_this_method": true, "net_moment_μB_per_formula_unit": 0.0, "site_moments_μB": {"Sc1": [0.18, -0.18], "Sc2": [0.15, -0.15, 0.09, -0.09]}, "list_of_orders": [{"order": "the ground state's order (spins opposed in none of the Sc1–Sc1 pairs at 3.23 Å, all at 3.26 Å, half at 5.58 Å and all at 5.61 Å)", "energy_meV_per_magnetic_atom": -4.1}, {"order": "spins opposed in none of the Sc1–Sc1 pairs at 3.23 Å, none at 3.26 Å, all at 5.58 Å and none at 5.61 Å", "energy_meV_per_magnetic_atom": -4.0}, {"order": "parallel spins", "energy_meV_per_magnetic_atom": 0}, {"order": "no moments", "energy_meV_per_magnetic_atom": 10.9}]}, "structure": {"cell": {"a": 6.4, "b": 12.901, "c": 5.718, "beta": 122.88}, "sites": [["Sc", "8f", 0.2287, 0.0585, 0.2159], ["Sc", "8f", 0.241, 0.1824, 0.7432], ["N", "4e", 0, 0.936, 0.25]], "relaxed_in": "r²SCAN", "starting_structure": "a calculated one from the Alexandria database"}, "ground_state": {"method": "r²SCAN", "program": "dft", "energy_above_hull_meV_per_atom": 99}, "notes_on_the_results": {"notes": ["By their coarse meshes of k-points, the list's energies can be several meV off.", "Spins are parallel out to 3.23 Å, and opposed in all of the Sc1–Sc1 pairs at 3.28 Å and in all of the Sc2–Sc2 pairs at 3.34 Å. The pairs that N bridges at over 140° are Sc–N–Sc at 4.42 Å (177°) and 4.47 Å (176°), all parallel. DFT often gives a metal weak moments that the real one lacks, so this one's may not be real.", "This is the lowest state found from 11 collinear starts. The list's distances and energies, per magnetic atom, are from rougher runs with fewer k-points, on the structure relaxed from parallel spins. With the two compared states relaxed and with the full k-points, this state lies 4.9 meV per magnetic atom below parallel spins. The atoms that count as magnetic here are 3/4 of the Sc.", "In its magnetic order, a distortion strains the crystal by up to 0.6% and shifts atoms by up to 0.01 Å, which is averaged out in the structure that is given."]}}